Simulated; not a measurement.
{"formula": "Ti2FeCoIr2Al2", "space_group": "P-4m2", "property": "magnetic moments under pressure", "method": {"name": "r²SCAN, from cells of slightly less and more volume with the shape and atoms relaxed, at 0 K", "program": "dft", "known_error": "In our tests of r²SCAN on three strongly magnetic metals, the net moment's fall with pressure was within 12% of the measured one in two of them, but three times too small in YFe₂, and in 29 crystals whose d ln m/d ln V was 1 or more, another meta-GGA found no magnetic order in half, and typically differed by a factor of two in the rest."}, "notes": ["The values leave out spin–orbit coupling.", "The remaining notes are on the crystal's structure and ground state.", "r²SCAN can give a metal moments that are too large, or that the real one lacks, and can choose the wrong order."], "values": {"log_moment_slope_with_log_volume": 1.23, "hydrostatic_bulk_modulus_GPa": 219}, "structure": {"cell": {"a": 4.219, "c": 5.972}, "sites": [["Ti", "2g", 0, 0.5, 0.2489], ["Fe", "1a", 0, 0, 0], ["Co", "1c", 0.5, 0.5, 0.5], ["Ir", "1b", 0.5, 0.5, 0], ["Ir", "1d", 0, 0, 0.5], ["Al", "2g", 0, 0.5, 0.7492]], "relaxed_in": "r²SCAN", "starting_structure": "a calculated one from the Open Quantum Materials Database"}, "ground_state": {"method": "r²SCAN", "program": "dft", "energy_above_hull_meV_per_atom": 0, "magnetic_order": "antiferromagnetic"}, "notes_on_the_results": {"notes": ["With 2% less and more volume (steps of 0.02 in ln V), and the shape and atoms relaxed, in the same magnetic order, the pressure changes by +4.58 and −4.19 GPa, which is a bulk modulus of 219 GPa. Each 1% of volume changes a by 0.33% and c by 0.34%.", "The integral of the spin density's size, which is 0.23 μB per atom, changes by −2.46% when squeezed and by +2.47% when stretched, so d ln m/d ln V is 1.23."]}, "run_times": {"this_property": ["r²SCAN relaxation in a fixed cell, 5 runs (16 atoms, 432 k-points, spin-polarised): from 27 s (1 step) to 54 s (3 steps) on 16 vCPUs (AMD EPYC), summing to 3.4 min."]}}